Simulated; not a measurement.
{"formula": "YFeRu", "space_group": "Imma", "property": "relaxed structure and formation energy", "method": {"name": "r²SCAN", "program": "dft", "known_error": "On magnetic metals in our tests, it missed measured formation enthalpies by 0.08 eV per atom and volumes by 2% on average. Its competing phases and elements may have used one too. Put on one zero, their energies agreed within 0.13 meV per atom in nine of ten, but about one magnetic run in fifty ended in another state."}, "notes": ["A learned potential took the relaxation's first steps, and DFT finished it. No distortion of lower symmetry was looked for, except any that an order of spins or orbitals brings, so the crystal may be unstable against one.", "The hull is built from a list of measured and predicted phases of these elements, in the same method. Most of those were relaxed by a learned potential and then loosely by DFT, which in a few left the potential's cell as it was.", "In our tests the cohesive energies of 22 transition metals missed by 0.4 eV per atom on average, and a compound carries its elements' errors in proportion.", "The states at the Fermi level are averaged over about 0.1 eV.", "Our list of phases has no other structure of this formula, so none was compared.", "r²SCAN puts the magnetic metals Cr, Fe and Co too low in energy beside many of their compounds, so one that has been made can seem unstable, most of all where that element is among its competing phases. In our tests, the formation energies of CoSb, Co₂P, Zr₂Co, HfCo₂, FeGe, FeSi and Cr₃Si lay about 0.1 to 0.2 eV per atom above measured ones, but those of Pt's alloys with Cr or Fe (CrPt₃, FePt, FePt₃ and Fe₃Pt) lay about as far below.", "r²SCAN can give a metal moments that are too large, or that the real one lacks, and can choose the wrong order."], "structure": {"cell": {"a": 5.215, "b": 5.395, "c": 7.372}, "sites": [["Y", "4e", 0, 0.25, 0.6264], ["Fe", "4c", 0.25, 0.25, 0.25], ["Ru", "4a", 0, 0, 0]], "relaxed_in": "r²SCAN", "before_relaxation": {"source": "a calculated one from the Open Quantum Materials Database", "space_group": "Imma", "cell": {"a": 5.179, "b": 5.356, "c": 7.383}, "sites": [["Y", "4e", 0, 0.25, 0.6258], ["Fe", "4c", 0.25, 0.25, 0.25], ["Ru", "4a", 0, 0, 0]]}}, "values": {"formation_energy_eV_per_atom": -0.213, "energy_above_hull_meV_per_atom": 3, "cohesive_energy_eV_per_atom": 5.24, "band_gap_eV": 0.0, "states_at_fermi_level_per_eV_per_atom": 0.73, "unenhanced_sommerfeld_coefficient_mJ_per_K2_per_mol_of_atoms": 1.71, "density_g_per_cm3": 7.87, "volume_Å3_per_atom": 17.29, "magnetic_order": "ferromagnetic", "kind_of_order_is_decided_in_this_method": true, "net_moment_μB_per_formula_unit": 2.72, "dimensions_of_bonding": 3, "is_polar": false, "nearest_neighbours_Å": {"Fe–Fe": 2.61, "Fe–Ru": 2.63, "Y–Fe": 3.07}, "neighbours": {"Y": "6 Fe (2 at 3.07 and 4 at 3.13 Å), 6 Ru (2 at 3.07 and 4 at 3.08 Å) and 4 Y (2 at 3.18 and 2 at 3.28 Å)", "Fe": "2 Fe at 2.61 Å, 4 Ru at 2.63 Å and 6 Y (2 at 3.07 and 4 at 3.13 Å) [icosahedron]", "Ru": "4 Fe at 2.63 Å, 2 Ru at 2.70 Å and 6 Y (2 at 3.07 and 4 at 3.08 Å) [icosahedron]"}, "lowest_mixture_of_other_formulas": [{"formula": "Y2FeRu3", "space_group": "R-3m", "share_of_atoms": 0.4, "formation_energy_eV_per_atom": -0.265, "structure_is_by_analogy": true}, {"formula": "Y3Ru2", "space_group": "I4/mmm", "share_of_atoms": 0.333, "formation_energy_eV_per_atom": -0.331, "structure_is_by_analogy": true}, {"formula": "Fe", "share_of_atoms": 0.267}], "energy_above_that_mixture_meV_per_atom": 3}, "notes_on_the_results": {"notes": ["The formation energy is relative to hcp Y (ferromagnetic in r²SCAN, unlike the real metal; the moments lower it by about 40 meV per atom), ferromagnetic bcc Fe and hcp Ru.", "The relaxed crystal is itself among the listed phases, one built by analogy with a form of HoFeRu."]}, "run_times": {"relaxation_and_ground_state": ["The learned potential PET-OMat, first guess at the structure, which DFT may not use (6 atoms): 9 s on 4 vCPUs (Intel Xeon).", "r²SCAN single point, 5 runs (6 atoms): from 9 s (432 k-points, light settings) to 20 s (432 k-points, spin-polarised, light settings) on 4 vCPUs (AMD EPYC), summing to 74 s.", "r²SCAN single point, 10 runs (spin-polarised): from 13 s (12 atoms, 216 k-points, light settings) to 32 s (24 atoms, 128 k-points, light settings) on 16 vCPUs (AMD EPYC), summing to 3.4 min.", "r²SCAN relaxation, 3 runs (spin-polarised): from 12 s (6 atoms, 384 k-points, 6 steps) to 26 s (12 atoms, 192 k-points, 5 steps) on 16 vCPUs (AMD EPYC), summing to 60 s.", "r²SCAN single point (6 atoms, 432 k-points, spin-polarised, light settings): 44 s on 4 vCPUs (AMD EPYC).", "r²SCAN single point with band energies (6 atoms, 10×10×10 k-mesh, bands at 322 k-points, spin-polarised): 22 s on 16 vCPUs (AMD EPYC).", "Together these used 85 vCPU-minutes."]}}